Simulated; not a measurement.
{"formula": "MgGaAlO4", "space_group": "P4_122", "property": "elastic stiffness", "method": {"name": "r²SCAN, from the stresses under strains of about 1% with the atoms relaxed, at 0 K", "program": "dft", "known_error": "In our tests of r²SCAN on semiconductors and insulators without moments, the bulk modulus was typically 6% from the measured one (167 crystals), and the shear modulus 4%, mostly too high (57)."}, "notes": ["The constants are the independent ones, in Voigt's notation, with x along a and y in the plane of a and b.", "The first three moduli are a polycrystal's, as Hill's means of Reuss's and Voigt's bounds, and they give the sound speeds and the Debye temperature. The hydrostatic bulk modulus is a single crystal's, in the limit of zero pressure. The minimum conductivity is Cahill's estimate of what vibrations alone would carry in the same solid fully disordered, at high temperature, and isn't the crystal's.", "An elastically stable crystal can still have unstable vibrations.", "The remaining notes are on the crystal's structure and ground state.", "The gap in r²SCAN is typically 20 to 30% too narrow, by our tests."], "caution": "The crystal's structure or ground state is in some doubt; see the notes after the results.", "values": {"bulk_modulus_GPa": 193, "shear_modulus_GPa": 95.7, "young_modulus_GPa": 246, "poisson_ratio": 0.29, "elastically_stable": true, "elastic_constants_GPa": {"C11": 349, "C12": 75.2, "C13": 156, "C33": 266, "C44": 137, "C66": 56.4}, "density_g_per_cm3": 4.44, "hydrostatic_bulk_modulus_GPa": 193, "bulk_modulus_bounds_GPa": [193, 193], "shear_modulus_bounds_GPa": [86.8, 105], "universal_anisotropy_index": 1.0, "bulk_over_shear_modulus": 2.02, "young_moduli_along_x_y_z_GPa": [257, 257, 152], "linear_compressibilities_along_x_y_z_per_TPa": [1.72, 1.72, 1.75], "longitudinal_sound_speed_km_per_s": 8.5, "transverse_sound_speed_km_per_s": 4.65, "mean_sound_speed_km_per_s": 5.18, "debye_temperature_K": 718, "minimum_lattice_thermal_conductivity_W_per_m_K": 2.1}, "structure": {"cell": {"a": 5.811, "c": 8.202}, "sites": [["Mg", "4c", 0.2501, 0.2501, 0.375], ["Ga", "4a", 0, 0.2557, 0], ["Al", "4b", 0.5, 0.2559, 0], ["O", "8d", 0.0301, 0.258, 0.7579], ["O", "8d", 0.2581, 0.4798, 0.9835]], "relaxed_in": "r²SCAN", "starting_structure": "a calculated one from the Open Quantum Materials Database"}, "ground_state": {"method": "r²SCAN", "program": "dft", "energy_above_hull_meV_per_atom": 30, "magnetic_order": "none"}, "notes_on_the_results": {"notes": ["The remaining notes are on the crystal's structure and ground state.", "The crystal lies 30 meV per atom above another structure of this formula, one from OQMD in space group P4_122 too but with its atoms arranged differently."]}, "run_times": {"this_property": ["r²SCAN relaxation in a fixed cell for the elastic constants, 5 runs (28 atoms, 64 k-points): from 12 s (1 step) to 27 s (4 steps) on 16 vCPUs (AMD EPYC), summing to 95 s."]}}